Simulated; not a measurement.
{"formula": "Ti2GeO6", "space_group": "P4_2/mnm", "property": "infrared spectrum", "method": {"name": "r²SCAN, from the harmonic vibrations at Γ and the Born charges", "program": "dft", "known_error": "In our tests of r²SCAN on 200 measured infrared and Raman lines of 41 crystals, half of the frequencies were within 1.6% and nine in ten within 7%, soft ones worst, but no intensity was compared with a measurement."}, "notes": ["By symmetry, the optical modes are 4A1g + 2B1g + 4B2g + 6Eg, seen in Raman spectra alone; 4A2u + 8Eu, seen in infrared spectra alone; and A1u + 2A2g + 5B1u + B2u, seen in neither.", "Only a few kinds of bond are examined in naming a mode's motion, so it may also stretch others.", "The lines are at their harmonic, transverse frequencies, and a negative one is imaginary. Stability away from Γ wasn't calculated. Intensities are areas, averaged over directions and for a mole of the formula as it's written. A relative one has the largest as 100, and is null where symmetry forbids the line. Brackets give the direction of the field that is absorbed. Only the main shares of the kinetic energy are given.", "The remaining notes are on the crystal's structure and ground state.", "The gap in r²SCAN is typically 20 to 30% too narrow, by our tests."], "caution": "Some of these results are doubtful; see the notes after them.", "structure": {"cell": {"a": 4.534, "c": 8.807}, "sites": [["Ti", "4e", 0, 0, 0.3344], ["Ge", "2a", 0, 0, 0], ["O", "4f", 0.2996, 0.2996, 0], ["O", "8j", 0.3077, 0.3077, 0.3385]], "relaxed_in": "r²SCAN", "starting_structure": "a calculated one from the Alexandria database"}, "values": {"infrared_active_lines": 12, "strongest_line_cm-1": null, "as_calculated_for_the_unstable_structure": {"strongest_line_cm-1": 202, "its_intensity_km_per_mol": 6503, "total_intensity_km_per_mol": 16537, "highest_polar_longitudinal_frequency_cm-1": 798, "lines": [{"frequency_cm-1": -38, "symmetry": "Eg", "relative_intensity": null, "raman_active": true, "kinetic_energy": "Ti 100%"}, {"frequency_cm-1": 127, "symmetry": "Eu (⊥ c)", "relative_intensity": 18, "raman_active": false, "kinetic_energy": "Ge 64%, Ti 22%"}, {"frequency_cm-1": 152, "symmetry": "B1g", "relative_intensity": null, "raman_active": true, "kinetic_energy": "O 100%"}, {"frequency_cm-1": 175, "symmetry": "B1u", "relative_intensity": null, "raman_active": false, "kinetic_energy": "Ti 53%, Ge 42%"}, {"frequency_cm-1": 202, "symmetry": "Eu (⊥ c)", "relative_intensity": 100, "raman_active": false, "kinetic_energy": "Ti 48%, O 47%", "motion": "stretches Ti–O"}, {"frequency_cm-1": 216, "symmetry": "A2g", "relative_intensity": null, "raman_active": false, "kinetic_energy": "O 100%"}, {"frequency_cm-1": 261, "symmetry": "A2u (∥ c)", "relative_intensity": 89, "raman_active": false, "kinetic_energy": "O 54%, Ti 45%", "motion": "stretches Ti–O"}, {"frequency_cm-1": 277, "symmetry": "A1u", "relative_intensity": null, "raman_active": false, "kinetic_energy": "O 100%"}, {"frequency_cm-1": 279, "symmetry": "Eu (⊥ c)", "relative_intensity": 4, "raman_active": false, "kinetic_energy": "Ge 70%, Ti 19%"}, {"frequency_cm-1": 297, "symmetry": "Eg", "relative_intensity": null, "raman_active": true, "kinetic_energy": "O 61%, Ti 39%"}, {"frequency_cm-1": 310, "symmetry": "Eg", "relative_intensity": null, "raman_active": true, "kinetic_energy": "Ti 53%, O 47%"}, {"frequency_cm-1": 323, "symmetry": "B1u", "relative_intensity": null, "raman_active": false, "kinetic_energy": "Ge 41%, Ti 34%, O 25%"}, {"frequency_cm-1": 324, "symmetry": "Eu (⊥ c)", "relative_intensity": 0, "raman_active": false, "kinetic_energy": "O 95%"}, {"frequency_cm-1": 373, "symmetry": "B2g", "relative_intensity": null, "raman_active": true, "kinetic_energy": "Ti 65%, O 35%"}, {"frequency_cm-1": 374, "symmetry": "B2u", "relative_intensity": null, "raman_active": false, "kinetic_energy": "O 100%"}, {"frequency_cm-1": 375, "symmetry": "A2u (∥ c)", "relative_intensity": 5, "raman_active": false, "kinetic_energy": "Ge 71%, Ti 18%"}, {"frequency_cm-1": 376, "symmetry": "Eu (⊥ c)", "relative_intensity": 2, "raman_active": false, "kinetic_energy": "Ti 48%, O 32%, Ge 20%"}, {"frequency_cm-1": 391, "symmetry": "Eg", "relative_intensity": null, "raman_active": true, "kinetic_energy": "O 93%", "motion": "stretches Ti–O"}, {"frequency_cm-1": 412, "symmetry": "A1g", "relative_intensity": null, "raman_active": true, "kinetic_energy": "Ti 99%", "motion": "stretches Ti–O"}, {"frequency_cm-1": 421, "symmetry": "B1g", "relative_intensity": null, "raman_active": true, "kinetic_energy": "O 100%"}, {"frequency_cm-1": 454, "symmetry": "Eg", "relative_intensity": null, "raman_active": true, "kinetic_energy": "O 100%", "motion": "stretches Ti–O"}, {"frequency_cm-1": 456, "symmetry": "A2g", "relative_intensity": null, "raman_active": false, "kinetic_energy": "O 100%"}, {"frequency_cm-1": 463, "symmetry": "Eg", "relative_intensity": null, "raman_active": true, "kinetic_energy": "O 100%", "motion": "stretches Ge–O"}, {"frequency_cm-1": 489, "symmetry": "B1u", "relative_intensity": null, "raman_active": false, "kinetic_energy": "O 95%", "motion": "stretches Ti–O"}, {"frequency_cm-1": 504, "symmetry": "Eu (⊥ c)", "relative_intensity": 26, "raman_active": false, "kinetic_energy": "O 82%", "motion": "stretches Ti–O"}, {"frequency_cm-1": 527, "symmetry": "A1g", "relative_intensity": null, "raman_active": true, "kinetic_energy": "O 99%"}, {"frequency_cm-1": 539, "symmetry": "Eu (⊥ c)", "relative_intensity": 0, "raman_active": false, "kinetic_energy": "O 91%", "motion": "stretches Ge–O and Ti–O"}, {"frequency_cm-1": 563, "symmetry": "B2g", "relative_intensity": null, "raman_active": true, "kinetic_energy": "O 98%", "motion": "stretches Ge–O and Ti–O"}, {"frequency_cm-1": 586, "symmetry": "A2u (∥ c)", "relative_intensity": 0, "raman_active": false, "kinetic_energy": "O 98%"}, {"frequency_cm-1": 587, "symmetry": "Eu (⊥ c)", "relative_intensity": 10, "raman_active": false, "kinetic_energy": "O 94%", "motion": "stretches Ti–O and Ge–O"}, {"frequency_cm-1": 614, "symmetry": "A1g", "relative_intensity": null, "raman_active": true, "kinetic_energy": "O 100%", "motion": "stretches Ti–O"}, {"frequency_cm-1": 620, "symmetry": "B1u", "relative_intensity": null, "raman_active": false, "kinetic_energy": "O 96%", "motion": "stretches Ti–O"}, {"frequency_cm-1": 720, "symmetry": "B1u", "relative_intensity": null, "raman_active": false, "kinetic_energy": "O 79%", "motion": "stretches Ge–O and Ti–O"}, {"frequency_cm-1": 735, "symmetry": "A1g", "relative_intensity": null, "raman_active": true, "kinetic_energy": "O 100%", "motion": "stretches Ge–O and Ti–O"}, {"frequency_cm-1": 750, "symmetry": "B2g", "relative_intensity": null, "raman_active": true, "kinetic_energy": "O 68%, Ti 32%", "motion": "stretches Ti–O"}, {"frequency_cm-1": 762, "symmetry": "A2u (∥ c)", "relative_intensity": 0, "raman_active": false, "kinetic_energy": "O 100%", "motion": "stretches Ti–O"}, {"frequency_cm-1": 817, "symmetry": "B2g", "relative_intensity": null, "raman_active": true, "kinetic_energy": "O 100%", "motion": "stretches Ti–O"}]}}, "ground_state": {"method": "r²SCAN", "program": "dft", "energy_above_hull_meV_per_atom": 34, "magnetic_order": "none"}, "notes_on_the_results": {"notes": ["The second strongest line, at 261 cm⁻¹, is 89% as strong as the strongest, so a small error could make them change places. No line or strength counts as a value, since the structure is unstable.", "The Born charges, as means over directions and each element's atoms, are 6.21 for Ti, 4.85 for Ge and −2.88 for O. A line's dipole needn't follow from the mean Born charges, since their principal values run from −4.58 to −1.36 for O.", "An imaginary frequency means that in r²SCAN the crystal would distort along that vibration. Moving the atoms along the vibration at 38i cm⁻¹ would lower the space group to P2_1/c or C2/m, or further, depending on how its components are combined."]}, "run_times": {"this_property": ["r²SCAN DFPT Γ-point phonons, permittivity and Born charges with their ground state (18 atoms, 72 k-points, further k-points of its own for the field's response): 29 s on 16 vCPUs (AMD EPYC)."]}}